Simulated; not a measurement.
{"formula": "CsPuF5", "space_group": "C2/c", "property": "Bader charges", "method": {"name": "r²SCAN+U (U = 1 eV on Pu), with Bader's analysis of the density", "program": "our DFT code", "known_error": "In our tests on over 100 crystals, our DFT code's and VASP's mean charges of an element differed by 0.01 e in the median, and by about 0.3 e at most, in perchlorates, where our DFT code's match a calculation with all the electrons."}, "notes": ["A Bader charge is not an oxidation state: in a salt it's usually smaller, and in an alloy it also counts how the atoms share the space.", "Our own script averages the atoms' charges, and gives any maximum of the density on a bond between two like atoms of a non-metal or metalloid to those atoms.", "The values leave out spin–orbit coupling.", "The remaining notes are on the crystal's structure and ground state.", "With spin–orbit coupling a gap in r²SCAN+U is usually too narrow, so it needn't be nearer the real one than the gap without.", "r²SCAN+U can choose the wrong magnetic order, or give one to a crystal that really has none."], "caution": "The crystal's structure or ground state is in some doubt; see the notes after the results.", "values": {"mean_charges_e": {"Cs": 0.95, "Pu": 2.74, "F": -0.74}, "mean_basin_volumes_Å3": {"Cs": 37.1, "Pu": 16.8, "F": 18.4}}, "structure": {"cell": {"a": 11.437, "b": 8.252, "c": 9.014, "beta": 118.83}, "sites": [["Cs", "4e", 0, 0.4721, 0.25], ["Pu", "4a", 0, 0, 0], ["F", "4e", 0, 0.0472, 0.25], ["F", "8f", 0.0093, 0.2567, 0.9808], ["F", "8f", 0.2087, 0.0239, 0.6187]], "relaxed_in": "r²SCAN+U (U = 1 eV on Pu)", "starting_structure": "a calculated one from the Alexandria database"}, "ground_state": {"method": "r²SCAN+U", "program": "our DFT code", "energy_above_hull_meV_per_atom": 84, "magnetic_order": "ferromagnetic", "kind_of_order_is_decided_in_this_method": false}, "notes_on_the_results": {"notes": ["The basins leave out 22% of the cell, where the density is under 0.001 electrons per bohr³.", "The remaining notes are on the crystal's structure and ground state.", "The ground state's moments on plutonium are the spins alone, without the orbital moments that spin–orbit coupling brings. The real moments on plutonium, and their order, may be quite different, or they may vanish.", "The magnetic order is undecided, since the lowest states are too close to rank with confidence."]}, "run_times": {"this_property": ["Our DFT code, r²SCAN+U single point with Bader charges (14 atoms, 128 k-points, spin-polarised): 76 s on 16 vCPUs (Intel Xeon)."]}}